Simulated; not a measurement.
{"formula": "LaP", "space_group": "Fm-3m", "property": "an insulator's gap by self-consistent GW, the same whatever the starting functional", "method": {"name": "QSGW, starting from the crystal as relaxed in r²SCAN", "program": "Our DFT code; VASP 6.6.1", "in_general": "Quasiparticle self-consistent GW iterates the levels and orbitals until they reproduce themselves, so it doesn't depend on the starting functional. Its screening lacks the attraction between electrons and holes and is too weak, so its gaps were 0.55 eV wider than measured ones on average over 154 crystals (Großmann and colleagues, 2025). Spin–orbit coupling and phonons, which both narrow gaps, are left out. Our DFT code calculates the first step and VASP the further cycles. Our own scripts extrapolate the first step in plane waves and k-points, add the cycles' change, corrected for their coarse mesh, and interpolate onto denser bands."}, "structure": {"cell": {"a": 6.071}, "sites": [["La", "4a", 0, 0, 0], ["P", "4b", 0.5, 0.5, 0.5]], "relaxed_in": "r²SCAN", "starting_structure": "a measured one from the Crystallography Open Database"}, "values": {"band_gap_by_QSGW_in_eV": null, "least_direct_gap_by_QSGW_in_eV": null}, "notes_on_the_results": {"notes": ["QSGW: no result, since HSE06, from which it starts, or one of its cycles leaves this crystal with no gap, or one under 0.1 eV, and so would screen it as a metal. It counts as no value, but in a run on 64 k-points, with no correction, the gap in successive cycles was 0.07, 0.01, 0.01, 0.01, 0.01, −0.01, −0.14 eV."]}, "run_times": {"this_calculation": ["Our DFT code, G₀W₀@HSE06 quasiparticle energies with their ground state, 3 runs (2 atoms, 135 bands, 100 eV screening cutoff): from 23 s (4×4×4 k-mesh) to 3.0 min (7×7×7 k-mesh) on 4 vCPUs (AMD EPYC), summing to 4.2 min.", "Our DFT code, G₀W₀@HSE06 quasiparticle energies with their ground state, 2 runs (2 atoms, 4×4×4 k-mesh): 5.6 min (541 bands, 260 eV screening cutoff) and 6.4 min (1,024 bands, 400 eV screening cutoff) on 16 vCPUs.", "Our DFT code, HSE06 ground state for G₀W₀, with its SCF unconverged (2 atoms, 2×2×2 k-mesh): 5 s on 4 vCPUs (AMD EPYC).", "Our DFT code, HSE06 ground state for G₀W₀, unfinished (2 atoms, 2×2×2 k-mesh): 5 s on 4 vCPUs (AMD EPYC)."]}}